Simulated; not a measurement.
{"formula": "Ta4Nb3Sn", "space_group": "P4/mmm", "property": "optical response and colour of a metal", "method": {"name": "r²SCAN", "program": "dft", "known_error": "In our tests on 21 metals, its reflectance near 633 nm missed the measured one by 4 percentage points in the median, but by 19 to 28 in copper, TiN and AuAl₂, and in an earlier test by 38 in VN."}, "notes": ["The spectrum is that of independent particles, without local fields or spin–orbit coupling. The free electrons' damping isn't calculated, but taken as 0.1 eV. The transitions between bands are smeared by 0.1 eV, and their lifetimes, which would smooth peaks and dips, are left out.", "A reflectance is a flat surface's at normal incidence, and the colour is that of its mirror reflection in daylight. They and ε are means over polarisations. The film is free-standing and has that mean ε, and the sunlight is AM1.5G. The sphere is far smaller than the wavelength, and a value for a range is a mean over photon energy.", "The lowest plasmon is taken as the first energy at which ε₁ rises through zero with an ε₂ under 2, or under 5 if that zero is sharp. The strongest peak of energy loss can lie far higher. Over 8 eV ε₁ often grazes zero, so the plasmon can be many eV wide, and another zero could have counted. Its energy hasn't been tested against measurement."], "structure": {"cell": {"a": 4.719, "c": 6.629}, "sites": [["Ta", "4i", 0, 0.5, 0.2356], ["Nb", "1a", 0, 0, 0], ["Nb", "1b", 0, 0, 0.5], ["Nb", "1c", 0.5, 0.5, 0], ["Sn", "1d", 0.5, 0.5, 0.5]], "relaxed_in": "r²SCAN", "starting_structure": "a calculated one from the Alexandria database"}, "values": {"unscreened_plasma_energy_of_free_electrons_eV": 4.52, "least_unscreened_plasma_energy_over_polarisations_eV": 4.38, "polarisation_of_plasmon_and_onset": "none, as they are those of the mean ε", "lowest_plasmon_eV": 20.64, "interband_onset_eV": null, "reflectance_percent": {"450 nm": 49, "550 nm": 53, "633 nm": 60, "650 nm": 61}, "permittivity_at_633_nm": {"ε1": -3.7, "ε2": 24}, "interband_ε2": {"0.5 eV": 67, "0.75 eV": 48, "1 eV": 41, "1.25 eV": 41, "1.5 eV": 36, "2 eV": 23, "3 eV": 19, "5 eV": 16}, "plasmonic_quality_−ε1/ε2_at_633_nm": 0.16, "colour_CIELAB": {"L*": 78, "a*": 3, "b*": 5, "C*": 6}, "sunlight_absorbed_by_an_opaque_piece_percent": 39, "daylight_through_a_10_nm_film_percent": 22, "width_of_hyperbolic_range_eV": 0.0, "absorption_of_a_small_sphere_in_water_um2_per_um3": {"400 to 700 nm": 12, "700 to 1350 nm": 3.8}, "mean_interband_ε2_from_800_to_2500_nm": 44}, "ground_state": {"method": "r²SCAN", "program": "dft", "energy_above_hull_meV_per_atom": 106, "magnetic_order": "none"}, "notes_on_the_results": {"notes": ["The free electrons' plasma energy is 4.52 eV (4.4 across c and 4.8 along c). The mean ε₁ first rises through zero at 1.03 eV, but with an ε₂ of 42 that is too damped to count as a plasmon. The lowest zero that is sharp, or has little loss, is the plasmon at 20.64 eV.", "The mean ε₂ of the transitions between bands is already over 1 at 0.3 eV, the lowest energy that is looked at, so no onset is given. A clear window, in which it stays under 1 just above the plasmon, is looked for only where the plasmon lies under 5 eV.", "The absorption of a small sphere of it in water has no strong, clear peak between 0.5 and 5 eV, but rises to 34 μm² per μm³ by 5 eV. The sphere's plasmon needs ε₁ near −3.5 and a small ε₂.", "From 3.52 eV to 4.17 eV, ε₁ is negative for one polarisation and positive for another, and that is the widest of several such stretches. But to count as hyperbolic it has to be larger in size than ε₂ in both, and no such range is 0.05 eV wide. Within that stretch it comes nearest at 3.80 eV, where ε is −2.5 + 17i across c and 3.0 + 13i along c."]}, "run_times": {"this_property": ["r²SCAN single point with independent-particle optics (8 atoms, 392 k-points, 196-point k-mesh for the optics, 133 bands, k·p interpolation between the k-points): 76 s on 4 vCPUs (Intel Xeon)."]}}